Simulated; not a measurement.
{"formula": "CsPbBr3", "space_group": "Pnma", "property": "the gap in a hybrid whose share of exact exchange follows the crystal's screening", "method": {"name": "a dielectric-dependent hybrid, starting from the crystal as relaxed in r²SCAN+rVV10", "program": "dft", "run_in": "DD-r²SCANH with spin–orbit coupling", "in_general": "DD-r²SCANH is r²SCAN with a share 1/ε∞ of exact exchange at every range. Elements beyond Ni bring spin–orbit coupling, except beside some lanthanides. Zero-point motion, narrowing wide gaps by up to 1 eV, is omitted. Allowing for both, over 39 solids (Riemelmoser et al., 2026, Nat. Commun. 17, 8323) its mean error was 0.1 eV for gaps under 4.5 eV and 0.4 above. HSE06 rivals it only below 2 eV. The DFT code gives the permittivity and the levels, and our own scripts find the band edges among them.", "caveats": ["This hybrid has no fitted number, but its authors chose r²SCAN as its base by agreement with measured band gaps, and this crystal may have been among those compared."]}, "values": {"band_gap_by_DD-r²SCANH_in_eV": 2.33, "excess_of_the_least_direct_gap_over_the_band_gap_by_DD-r²SCANH_in_eV": 0, "electronic_permittivity_by_r²SCAN": 4.09}, "structure": {"cell": {"a": 8.434, "b": 11.736, "c": 7.909}, "sites": [["Cs", "4c", 0.0727, 0.25, 0.4746], ["Pb", "4a", 0, 0, 0], ["Br", "4c", 0.4958, 0.25, 0.57], ["Br", "8d", 0.196, 0.5362, 0.6891]], "relaxed_in": "r²SCAN+rVV10", "starting_structure": "a measured one from the Crystallography Open Database"}, "notes_on_the_results": {"notes": ["The DFT code calculated the crystal as relaxed in r²SCAN+rVV10, with no atom moved, in the dielectric-dependent hybrid DD-r²SCANH, which here is r²SCAN with 24.5% exact exchange at every range.", "That share is the inverse of the electronic permittivity, which by perturbation theory in r²SCAN is 4.09, the mean of the principal values 3.95, 4.11 and 4.21.", "Band gap in DD-r²SCANH, with spin–orbit coupling: 2.33 eV, direct, at Γ. Without the coupling the band gap is 3.51 eV. The change that the coupling makes was found on a coarser k-mesh."]}, "run_times": {"this_calculation": ["r²SCAN DFPT permittivity and Born charges with their ground state (20 atoms, 24 k-points, 480-point k-mesh for the field's response in a reduced basis): 5.6 min on 16 vCPUs (AMD EPYC).", "r²SCAN-based global hybrid single point with band energies, 2 runs (20 atoms): 2.0 min (8 k-points, bands at 1 k-point) and 2.5 min (18 k-points, bands at 3 k-points) on 32 vCPUs.", "r²SCAN+SOC single point with band energies (20 atoms, 8 k-points, with a search for the band edges over many further k-points): 14 min on 16 vCPUs (AMD EPYC).", "r²SCAN-based global hybrid+SOC single point (20 atoms, 8 k-points): 6.1 min on 32 vCPUs (AMD EPYC).", "Together these used 11 vCPU-hours."]}}